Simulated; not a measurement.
{"step": "Al(CH3)F* → AlF* + CH3*", "face": "Rh(111)", "about": "Part of a network of reactions for the thermal atomic layer deposition of Rh on itself. The slab was cut from the crystal at rev-vdW-DF2's lattice (a = 3.811 Å), and is 6.6 Å thick, with its lowest 50% of atoms held. In rev-vdW-DF2's tests of this slab with Cl, CO and an adatom, a finer k-mesh than the energies' moved an energy of adsorption by up to 0.01 eV (0.6%), a wider cell (where the site was the same) by 0.04 eV (2.1%), and more held layers by 0.06 eV (3.0%), where the percentages are of those energies' mean size. The clean slab has no moment in rev-vdW-DF2, but r²SCAN+rVV10 has a magnetic state that is 3 meV an atom lower, which isn't used.", "method": "Plane-wave PAW DFT in our DFT code. rev-vdW-DF2 made the structures and vibrations, from starts that learned potentials proposed, and r²SCAN+rVV10, optB88-vdW and RPBE are single points on those structures. optB88-vdW is close kin to rev-vdW-DF2, so their agreement shows little, and RPBE has no dispersion, so it binds large fragments too weakly. A star marks what is adsorbed. Each fragment is alone in its cell on a clean face, where a film that grows is crowded and rough. Energies are electronic, with no zero-point energy unless they say so. The slab is Rh64, with its lowest 32 atoms held, in a cell of 1.01 nm² by 22.5 Å, with a dipole correction. Its k-mesh is 2×2 shifted for structures and 3×3 shifted for energies, which are extrapolated from a Gaussian smearing of 0.2 eV. Each energy had a search for lower electronic states. rev-vdW-DF2's also tested for a magnet, and the other methods have spin only where it found one. Wavenumbers are with the slab held still, so by the reduced mass the stretch of a bond to one of its atoms is too low, by up to about half where that atom is much the lighter. Reactants and products are each at their lowest found, and apart, from runs that aren't among those timed here. Atoms count as bonded within 1.22 times the sum of their covalent radii plus 0.1 Å, and hollows of different stacking aren't told apart.", "search": "The learned potential PET-MAD began 18 scans and 40 guesses with the bonds half made, and refined the lowest, which it also tried at 24 other places. Another learned potential climbed from 32 copies of the lowest tops. DFT tried 3 of the lowest paths, and a lower one may exist. Moves between sites and conformers are taken to be faster than the step. One calculator jumped between all these structures, which is the likely cause of any warning on its trajectory's energy.", "known_errors": ["Against 15 barriers of small molecules on Ru, Rh, Ir and NiAl, derived from measurements (three are those of functionals that match molecular beams, one of them RPBE), the mean absolute error was 0.41 eV (46% of the mean size) in rev-vdW-DF2, 0.50 (55%) in r²SCAN+rVV10, 0.35 (39%) in optB88-vdW and 0.16 (18%) in RPBE. On average rev-vdW-DF2 put the 7 from the gas 0.56 eV (77%) too low, the 5 splittings on the surface 0.29 eV (31%) too low and the 3 recombinations 0.28 eV (22%) too high. In rev-vdW-DF2, 29 differences between them of over 0.2 eV (0.87 on average) were 58% off, and 86% had the right sign. So rev-vdW-DF2 missed our pass mark (0.2 eV and 25%, with differences under 50% off and 85% right in sign). RPBE met it. Trends between faces are barely tested. No measured case had a halogen, a precursor or a large ligand, or was on Mo or a silicide.", "In all 26 whole reactions that were checked against tabulated enthalpies (of metal halides, carbonyls and RuO₄), all four methods put the way from the gaseous precursor to the film too far uphill, by a mean 1.6 to 1.9 eV a molecule (47% to 57% of the mean size). Their spread doesn't show this error, and how it's shared among the steps is unknown.", "A random 162 steps were searched again on PET-MAD alone, about three times as hard and from another seed. In rev-vdW-DF2 its top was over 0.1 eV lower (about 14% of a typical barrier) in 24, and that much higher in 11. Only 10 of the lower ones were converged saddles that lead to the products, and those were at most 0.5 eV lower.", "As a test of the program alone, VASP made r²SCAN+rVV10 single points on the same structures for 1099 steps of smaller fragments without spin. Its barriers differed from our DFT code's by a mean 0.004 eV (0.6% of their mean size), and by at most 0.03."], "outcome": "The top is a saddle that was converged on DFT's forces, with a negative curvature along its mode. DFT relaxations from its two sides gave the structures before and after it. Those could stop at 0.05 eV/Å, so either may be a shelf and no true minimum.", "top_above_the_reactants_eV": {"rev-vdW-DF2": 0.01, "r²SCAN+rVV10": 0.02, "optB88-vdW": 0.02, "RPBE": 0.05, "range": "0.04 eV, of values near zero (0.01 eV without RPBE)"}, "reaction_energy_eV": {"rev-vdW-DF2": -0.21, "r²SCAN+rVV10": -0.21, "optB88-vdW": -0.11, "RPBE": -0.04, "range": "0.17 eV, 119% of their mean size (0.10 eV without RPBE)", "signs": "agree"}, "rates": {"about": "By transition-state theory, at kT/h over the highest in free energy of the top and the two sides, with no tunnelling, diffusion or count of equivalent paths. Where two fragments meet, a constant is per site, and is to be multiplied by both coverages. The adsorbate's atoms vibrate harmonically on a rigid slab, with imaginary modes and those under 50 cm⁻¹ raised to that, which understates the entropy of what is loosely bound.", "°C": [200, 300, 400], "forward": {"rev-vdW-DF2_zero_point_change_to_the_top_eV": -0.01, "rev-vdW-DF2_prefactor_over_the_top_at_300_°C_per_s": "1.8e+12", "log10_rate_constant_per_s": {"rev-vdW-DF2": [12.2, 12.2, 12.2], "r²SCAN+rVV10": [12.2, 12.2, 12.2], "optB88-vdW": [12.1, 12.1, 12.2], "RPBE": [11.8, 11.9, 12.0], "range": [0.4, 0.3, 0.2], "range_without_RPBE": [0.1, 0.1, 0.0]}}, "backward": {"rev-vdW-DF2_zero_point_change_to_the_top_eV": 0.05, "rev-vdW-DF2_prefactor_over_the_top_at_300_°C_per_s": "6.2e+12", "log10_rate_constant_per_s": {"rev-vdW-DF2": [9.9, 10.4, 10.8], "r²SCAN+rVV10": [9.8, 10.3, 10.7], "optB88-vdW": [10.9, 11.2, 11.5], "RPBE": [11.3, 11.6, 11.8], "range": [1.5, 1.3, 1.1], "range_without_RPBE": [1.1, 0.9, 0.8]}}}, "in_rev-vdW-DF2": {"apart": {"Al(CH3)F*": "Al to 3 Rh; C to 1 Rh", "AlF*": "Al to 3 Rh", "CH3*": "C to 3 Rh"}, "along_the_path": {"before": {"eV_against_the_top_on_the_structures_mesh": -0.01, "parting_Al1–C2_Å": 2.31, "bonded": "Al to 3 Rh; C to 1 Rh"}, "top": {"eV_against_the_top_on_the_structures_mesh": 0.0, "parting_Al1–C2_Å": 2.53, "bonded": "Al to 3 Rh; C to 1 Rh"}, "after": {"eV_against_the_top_on_the_structures_mesh": -0.09, "parting_Al1–C2_Å": 3.04, "bonded": "Al to 3 Rh; C to 2 Rh; H to 1 Rh"}}, "at_the_top": {"bonds_to_the_slab_Å": {"Al1–Rh(s)": [2.43, 2.44, 2.48], "C2–Rh(s)": [2.14]}, "own_bonds_Å": {"Al1–C2": 2.53, "C2–H3": 1.1, "C2–H4": 1.1, "C2–H5": 1.11, "Al1–F6": 1.66}, "bader_charge_e": 1.01, "bader_charges_e": {"Al1": 2.1, "C2": -0.28, "H3": 0.02, "H4": 0.03, "H5": 0.01, "F6": -0.87}, "work_function_eV": {"clean": 5.43, "with_it": 5.59}, "d_band_centre_of_the_bonded_atoms_when_clean_eV": -1.77, "largest_move_of_a_slab_atom_Å": 0.22, "wavenumbers_cm-1": "59i 80 95 119 132 175 198 259 413 647 707 826 1192 1371 1373 2789 2921 2997", "structure_Å": "Al1 0.00 0.00 1.91; C2 0.24 2.49 2.23; H3 1.00 1.99 2.86; H4 -0.72 2.54 2.77; H5 0.61 3.54 2.15; F6 -0.05 -0.26 3.55; Rh(s) 1.41 -0.60 0.02; Rh(s) 0.01 1.81 0.22; Rh(s) -1.40 -0.59 0.02"}}, "run_times": ["a search for a fragment's poses with the learned potential PET-MAD (70 atoms): 413 s on 16 vCPUs (Intel Xeon).", "a search for a step's saddles with the learned potential PET-MAD (70 atoms): 857 s on 16 vCPUs (Intel Xeon).", "rev-vdW-DF2 search for a saddle and its ends in our DFT code, with the learned potential PET-MAD choosing the steps (70 atoms): 2,174 s on 16 vCPUs (Intel Xeon).", "rev-vdW-DF2 relaxation of a slab in our DFT code (64 atoms): 27 s on 16 vCPUs (AMD EPYC).", "rev-vdW-DF2 single point on a slab in our DFT code, with a search for lower electronic states, 3 runs (64 to 70 atoms): 21 to 264 s each on 16 vCPUs (AMD EPYC).", "r²SCAN+rVV10 single point on a slab in our DFT code, with a search for lower electronic states, 2 runs (64 to 70 atoms): 103 to 447 s each on 16 vCPUs (AMD EPYC, Intel Xeon).", "optB88-vdW single point on a slab in our DFT code, with a search for lower electronic states, 2 runs (64 to 70 atoms): 43 to 131 s each on 16 vCPUs (AMD EPYC, Intel Xeon).", "RPBE single point on a slab in our DFT code, with a search for lower electronic states, 2 runs (64 to 70 atoms): 26 to 145 s each on 16 vCPUs (AMD EPYC, Intel Xeon).", "searches for saddles and their ends with a learned potential, and not DFT (70 atoms): 18 s on one shared H100.", "rev-vdW-DF2 force constants of an adsorbate by finite differences in our DFT code (70 atoms): 1,632 s on 16 vCPUs (Intel Xeon)."]}